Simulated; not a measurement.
{"formula": "BaMg5Ga3", "space_group": "Cmcm", "property": "Bader charges", "method": {"name": "r²SCAN, with Bader's analysis of the density", "program": "our DFT code", "known_error": "In our tests on over 100 crystals, our DFT code's and VASP's mean charges of an element differed by 0.01 e in the median, and by about 0.3 e at most, in perchlorates, where our DFT code's match a calculation with all the electrons."}, "notes": ["Sites are numbered by element in the order of the structure's list, and are given only where an element's atoms differ by 0.05 e or more.", "A Bader charge is not an oxidation state: in a salt it's usually smaller, and in an alloy it also counts how the atoms share the space.", "Our own script averages the atoms' charges, and gives any maximum of the density on a bond between two like atoms of a non-metal or metalloid to those atoms.", "Electrons between the atoms, as in an electride, count as an atom's unless the density has a maximum there."], "values": {"mean_charges_e": {"Ba": 1.26, "Mg": 1.38, "Ga": -2.72}, "charges_of_unlike_sites_e": {"Ga1": -2.65, "Ga2": -2.76}, "mean_basin_volumes_Å3": {"Ba": 31.4, "Mg": 8.8, "Ga": 48.0}}, "structure": {"cell": {"a": 4.437, "b": 14.345, "c": 13.779}, "sites": [["Ba", "4c", 0, 0.1622, 0.25], ["Mg", "4a", 0, 0, 0], ["Mg", "8f", 0, 0.1954, 0.5609], ["Mg", "8f", 0, 0.4417, 0.1447], ["Ga", "4c", 0, 0.8785, 0.25], ["Ga", "8f", 0, 0.3857, 0.5513]], "relaxed_in": "r²SCAN", "starting_structure": "a calculated one from the Alexandria database"}, "ground_state": {"method": "r²SCAN", "program": "our DFT code", "energy_above_hull_meV_per_atom": 24, "magnetic_order": "none"}, "run_times": {"this_property": ["Our DFT code, r²SCAN single point with Bader charges (18 atoms, 216 k-points): 23 s on 16 vCPUs (AMD EPYC)."]}}